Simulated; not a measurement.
{"formula": "MgCd4S5", "space_group": "R3m", "property": "shifts of the vibrations at Γ with pressure", "method": {"name": "harmonic modes at Γ, from force constants by displacements in r²SCAN+rVV10, in cells with 2% less and more volume, with the shape and atoms relaxed", "program": "The DFT code, with our own scripts for the modes and their slopes", "known_error": "In our tests on 14 insulators without moments, half of 62 measured slopes, all under 10 cm⁻¹ per GPa, were met within 0.4, and nine in ten within 1.1."}, "notes": ["A Grüneisen parameter is −d ln ν/d ln V, and a slope is that times the frequency over the bulk modulus, both at zero pressure and 0 K.", "Under 50 cm⁻¹ neither a Grüneisen parameter nor a slope counts as a value, since a small error in the forces can change them much.", "In our tests, two codes' Grüneisen parameters differed by up to 0.15 for lines above 170 cm⁻¹, and mostly by up to 0.4 for those from 90 to 150, and none under 90 was compared. For a line near 90 cm⁻¹ that pressure softens fast, they were −5.9 and −4.4.", "Polar modes are taken at their transverse frequencies.", "The remaining notes are on the crystal's structure and ground state.", "The gap in r²SCAN+rVV10 is typically 20 to 30% too narrow, by our tests."], "structure": {"cell": {"a": 4.108, "c": 50.325}, "sites": [["Mg", "3a", 0, 0, 0], ["Cd", "3a", 0, 0, 0.2], ["Cd", "3a", 0, 0, 0.398], ["Cd", "3a", 0, 0, 0.6008], ["Cd", "3a", 0, 0, 0.7991], ["S", "3a", 0, 0, 0.1497], ["S", "3a", 0, 0, 0.3476], ["S", "3a", 0, 0, 0.5506], ["S", "3a", 0, 0, 0.7488], ["S", "3a", 0, 0, 0.9515]], "relaxed_in": "r²SCAN+rVV10", "starting_structure": "a calculated one from the Alexandria database"}, "values": {"highest_mode_slope_cm-1_per_GPa": 7.7, "highest_mode_gruneisen_parameter": 1.27, "least_gruneisen_parameter_of_modes_from_50_cm-1": -2.0, "modes": [{"frequency_cm-1": 29, "symmetry": "E", "allowed_in": "Raman and infrared", "gruneisen_parameter": null, "slope_cm-1_per_GPa": null, "kinetic_energy_and_motion": "Cd 80%, S 20%"}, {"frequency_cm-1": 30, "symmetry": "E", "allowed_in": "Raman and infrared", "gruneisen_parameter": null, "slope_cm-1_per_GPa": null, "kinetic_energy_and_motion": "Cd 75%, S 22%"}, {"frequency_cm-1": 38, "symmetry": "E", "allowed_in": "Raman and infrared", "gruneisen_parameter": null, "slope_cm-1_per_GPa": null, "kinetic_energy_and_motion": "Cd 83%, S 17%"}, {"frequency_cm-1": 61, "symmetry": "E", "allowed_in": "Raman and infrared", "gruneisen_parameter": -2.0, "slope_cm-1_per_GPa": -2.0, "kinetic_energy_and_motion": "S 48%, Mg 37%, Cd 15%"}, {"frequency_cm-1": 82, "symmetry": "A1", "allowed_in": "Raman and infrared", "gruneisen_parameter": 1.0, "slope_cm-1_per_GPa": 1.3, "kinetic_energy_and_motion": "Cd 83%, S 17%"}, {"frequency_cm-1": 95, "symmetry": "A1", "allowed_in": "Raman and infrared", "gruneisen_parameter": 1.0, "slope_cm-1_per_GPa": 1.6, "kinetic_energy_and_motion": "Cd 75%, S 20%"}, {"frequency_cm-1": 132, "symmetry": "A1", "allowed_in": "Raman and infrared", "gruneisen_parameter": 0.9, "slope_cm-1_per_GPa": 1.9, "kinetic_energy_and_motion": "Cd 95%"}, {"frequency_cm-1": 184, "symmetry": "A1", "allowed_in": "Raman and infrared", "gruneisen_parameter": 0.92, "slope_cm-1_per_GPa": 2.7, "kinetic_energy_and_motion": "S 42%, Cd 30%, Mg 27%"}, {"frequency_cm-1": 239, "symmetry": "E", "allowed_in": "Raman and infrared", "gruneisen_parameter": 1.69, "slope_cm-1_per_GPa": 6.5, "kinetic_energy_and_motion": "S 79%, Cd 21%; stretches Cd–S"}, {"frequency_cm-1": 244, "symmetry": "E", "allowed_in": "Raman and infrared", "gruneisen_parameter": 1.71, "slope_cm-1_per_GPa": 6.7, "kinetic_energy_and_motion": "S 80%, Cd 20%; stretches Cd–S"}, {"frequency_cm-1": 250, "symmetry": "E", "allowed_in": "Raman and infrared", "gruneisen_parameter": 1.69, "slope_cm-1_per_GPa": 6.8, "kinetic_energy_and_motion": "S 82%, Cd 18%; stretches Cd–S"}, {"frequency_cm-1": 253, "symmetry": "A1", "allowed_in": "Raman and infrared", "gruneisen_parameter": 1.56, "slope_cm-1_per_GPa": 6.3, "kinetic_energy_and_motion": "S 76%, Cd 16%; stretches Cd–S"}, {"frequency_cm-1": 255, "symmetry": "E", "allowed_in": "Raman and infrared", "gruneisen_parameter": 1.69, "slope_cm-1_per_GPa": 6.9, "kinetic_energy_and_motion": "S 83%, Cd 17%; stretches Cd–S"}, {"frequency_cm-1": 297, "symmetry": "A1", "allowed_in": "Raman and infrared", "gruneisen_parameter": 1.19, "slope_cm-1_per_GPa": 5.7, "kinetic_energy_and_motion": "S 90%; stretches Cd–S"}, {"frequency_cm-1": 303, "symmetry": "A1", "allowed_in": "Raman and infrared", "gruneisen_parameter": 1.25, "slope_cm-1_per_GPa": 6.1, "kinetic_energy_and_motion": "S 87%; stretches Cd–S"}, {"frequency_cm-1": 303, "symmetry": "A1", "allowed_in": "Raman and infrared", "gruneisen_parameter": 1.32, "slope_cm-1_per_GPa": 6.4, "kinetic_energy_and_motion": "S 93%; stretches Cd–S"}, {"frequency_cm-1": 321, "symmetry": "E", "allowed_in": "Raman and infrared", "gruneisen_parameter": 1.99, "slope_cm-1_per_GPa": 10.2, "kinetic_energy_and_motion": "Mg 56%, S 44%; stretches Mg–S"}, {"frequency_cm-1": 376, "symmetry": "A1", "allowed_in": "Raman and infrared", "gruneisen_parameter": 1.27, "slope_cm-1_per_GPa": 7.7, "kinetic_energy_and_motion": "Mg 55%, S 44%; stretches Mg–S"}], "bulk_modulus_GPa": 62, "percent_change_of_axes_for_1_percent_of_volume": {"a": 0.34, "c": 0.33}}, "ground_state": {"method": "r²SCAN+rVV10", "program": "dft", "energy_above_hull_meV_per_atom": 16, "magnetic_order": "none"}, "notes_on_the_results": {"notes": ["A separate calculation of its harmonic spectrum, by frozen waves, found no imaginary mode at its own wavevectors."]}, "run_times": {"this_property": ["r²SCAN+rVV10 relaxation in a fixed cell, 5 runs (10 atoms, 196 k-points): from 8 s (2 steps) to 15 s (5 steps) on 16 vCPUs (AMD EPYC), summing to 56 s.", "r²SCAN+rVV10 finite-difference Γ-point phonons with their ground state, 3 runs (10 atoms, 100 k-points): 56 to 59 s each on 16 vCPUs (AMD EPYC), summing to 2.9 min.", "Together these used 61 vCPU-minutes."]}}